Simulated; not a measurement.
{"fragment": "Al(Me-amd)", "formula": "AlC4H9N2", "abbreviations": {"Me-amd": "N,N'-dimethylacetamidinate, C4H9N2"}, "face": "Ru(10-15)", "about": "Part of a network of reactions for the thermal atomic layer deposition of Ru on itself. The slab was cut from the crystal at rev-vdW-DF2's lattice (a = 2.711, c = 4.276 Å), and is 7.2 Å thick, with its lowest 50% of atoms held. It has narrow (0001) terraces, between steps of both close-packed sorts. In rev-vdW-DF2's tests of this slab with Cl, CO and an adatom, a finer k-mesh than the energies' moved an energy of adsorption by up to 0.01 eV (0.6%), a wider cell (where the site was the same) by 0.01 eV (0.6%), and more held layers by 0.13 eV (7.0%), where the percentages are of those energies' mean size.", "method": "Plane-wave PAW DFT. rev-vdW-DF2 made the structures and vibrations, from starts that learned potentials proposed, and r²SCAN+rVV10, optB88-vdW and RPBE are single points on those structures. optB88-vdW is close kin to rev-vdW-DF2, so their agreement shows little, and RPBE has no dispersion, so it binds large fragments too weakly. A star marks what is adsorbed. Each fragment is alone in its cell on a clean face, where a film that grows is crowded and rough. Energies are electronic, with no zero-point energy unless they say so. The slab is Ru80, with its lowest 40 atoms held, in a cell of 1.35 nm² by 25 Å, with a dipole correction. Its k-mesh is 2×2 shifted for structures and 3×3 for energies, which are extrapolated from a Gaussian smearing of 0.2 eV. Each energy had a search for lower electronic states. rev-vdW-DF2's also tested for a magnet, and the other methods have spin only where it found one. Free molecules and solids were relaxed in rev-vdW-DF2 too, in cells and meshes of their own, and each method has one cutoff for them and the slab. Atoms count as bonded within 1.22 times the sum of their covalent radii plus 0.1 Å, and hollows of different stacking aren't told apart. Wavenumbers are with the slab held still, so by the reduced mass the stretch of a bond to one of its atoms is too low, by up to about half where that atom is much the lighter.", "search": "The learned potential PET-MAD relaxed 112 starts, which were made by docking it at random sites. It then tried 96 changes to the lowest. Another learned potential relaxed 144 more starts. DFT relaxed 5 of the proposed structures.", "known_errors": ["Against 9 binding energies of H, O and small molecules on Ru, Rh and Ir, derived from measurements, the mean absolute error was 0.33 eV (29% of the mean size) in rev-vdW-DF2, 0.49 (43%) in r²SCAN+rVV10, 0.33 (29%) in optB88-vdW and 0.29 (25%) in RPBE. In rev-vdW-DF2, all of them were too strong. RPBE's error is mostly that of NH₃ and two alkanes, which it binds too weakly or not at all. In rev-vdW-DF2, 7 differences between them of over 0.2 eV (0.61 on average) were 25% off, and 100% had the right sign. So rev-vdW-DF2 missed our pass mark (0.2 eV and 25%, with differences under 50% off and 85% right in sign). Trends between faces are barely tested. No measured case had a halogen, a precursor or a large ligand, or was on Mo or a compound.", "In all 26 whole reactions that were checked against tabulated enthalpies (of metal halides, carbonyls and RuO₄), all four methods put the way from the gaseous precursor to the film too far uphill, by a mean 1.6 to 1.9 eV a molecule (47% to 57% of the mean size). Their spread doesn't show this error, and how it's shared among the steps is unknown.", "A random 75 early fragments were searched again, about three times as hard and from another seed. In rev-vdW-DF2 that found a state over 0.1 eV lower (3% of a mean formation energy) in 6 of them, by at most 0.8 eV. The larger ones among them had had about 50 to 65 starts on PET-MAD, where later ones have 112."], "formation_energy_eV": {"reaction": "Al(solid) + 4 CH4(g) + 2 NH3(g) → Al(Me-amd)* + 6.5 H2(g)", "rev-vdW-DF2": 0.29, "r²SCAN+rVV10": 0.59, "optB88-vdW": 0.2, "RPBE": 2.73, "range": "2.53 eV, 266% of their mean size (0.39 eV without RPBE)", "signs": "agree"}, "in_rev-vdW-DF2": {"bonded": "Al to 5 Ru; N to 1 Ru (×2); C to 1 Ru", "bonds_to_the_slab_Å": {"Al1–Ru(s)": [2.52, 2.64, 2.65, 2.84, 2.93], "N6–Ru(s)": [2.07], "C7–Ru(s)": [2.26], "N12–Ru(s)": [2.1]}, "own_bonds_Å": {"Al1–N6": 2.03, "C2–N6": 1.47, "Al1–C7": 2.48, "N6–C7": 1.45, "C7–C8": 1.5, "Al1–N12": 1.99, "C7–N12": 1.41, "N12–C13": 1.46}, "bader_charge_e": 0.68, "bader_charges_e": {"Al1": 1.78, "C2": 0.32, "N6": -1.23, "C7": 0.53, "C8": 0.04, "N12": -1.26, "C13": 0.33}, "work_function_eV": {"clean": 4.87, "with_it": 3.94}, "d_band_centre_of_the_bonded_atoms_when_clean_eV": -1.45, "largest_move_of_a_slab_atom_Å": 0.12, "wavenumbers_cm-1": "62 87 96 141 170 172 199 203 222 233 260 269 300 322 370 411 513 532 603 716 853 1004 1024 1086 1091 1099 1128 1134 1195 1286 1353 1387 1392 1417 1420 1428 1430 1437 1443 2890 2893 2902 2949 2965 2988 2997 3004 3040", "poses_and_their_eV_above_it_on_the_structures_mesh": [["Al to 5 Ru; N to 1 Ru (×2); C to 1 Ru", 0.0], ["Al to 5 Ru; N to 1 Ru", 0.02], ["Al to 5 Ru; N to 1 Ru (×2)", 0.05], ["Al to 5 Ru; N to 2 Ru", 0.15]], "structure_Å": "Al1 0.00 0.00 0.71; C2 1.64 -1.84 2.72; H3 1.16 -2.75 2.33; H4 1.09 -1.52 3.63; H5 2.68 -2.09 3.00; N6 1.58 -0.81 1.68; C7 2.09 0.52 1.95; C8 3.10 0.75 3.03; H9 3.95 0.08 2.90; H10 2.66 0.58 4.03; H11 3.48 1.78 2.99; N12 1.03 1.41 1.67; C13 0.72 2.58 2.48; H14 1.61 3.22 2.64; H15 -0.04 3.17 1.95; H16 0.32 2.28 3.46; Ru(s) 0.01 1.38 -1.55; Ru(s) 0.31 -1.36 -1.53; Ru(s) -2.09 -0.24 -0.69; Ru(s) 2.24 1.60 -0.03; Ru(s) 2.60 -1.09 -0.10"}, "run_times": ["a search for a fragment's poses with the learned potential PET-MAD (96 atoms): 841 s on 16 vCPUs (AMD EPYC).", "relaxations with a learned potential, and not DFT (96 atoms): 40 s on one shared H100.", "rev-vdW-DF2 relaxation of a slab, 6 runs (80 to 96 atoms): 45 to 1,176 s each on 16 vCPUs (AMD EPYC, Intel Xeon).", "rev-vdW-DF2 single point on a slab, with a search for lower electronic states, 4 runs (80 to 96 atoms): 31 to 593 s each on 16 vCPUs (AMD EPYC).", "r²SCAN+rVV10 single point on a slab, with a search for lower electronic states, 2 runs (80 to 96 atoms): 170 to 235 s each on 16 vCPUs (AMD EPYC).", "optB88-vdW single point on a slab, with a search for lower electronic states, 2 runs (80 to 96 atoms): 45 to 154 s each on 16 vCPUs (AMD EPYC, Intel Xeon).", "RPBE single point on a slab, with a search for lower electronic states, 2 runs (80 to 96 atoms): 39 to 77 s each on 16 vCPUs (AMD EPYC).", "rev-vdW-DF2 force constants of an adsorbate by finite differences in the DFT code, 3 runs (96 atoms): 881 to 1,117 s each on 16 vCPUs (AMD EPYC, Intel Xeon)."]}